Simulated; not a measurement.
{"formula": "NaMnInCl4", "space_group": "P2_1/m", "property": "relaxed structure and formation energy", "method": {"name": "r²SCAN+U+rVV10 (U = 1.7 eV on Mn)", "program": "dft", "known_error": "On oxides and halides with a U in our tests, it missed measured formation enthalpies by 0.03 eV per atom and volumes by 2% on average. Its competing phases and elements may have used any of our builds. Put on one zero, their energies agreed within 0.13 meV per atom in nine of ten, but about one magnetic run in fifty ended in another state."}, "notes": ["A learned potential took the relaxation's first steps, and DFT finished it. No distortion of lower symmetry was looked for, except any that an order of spins or orbitals brings, so the crystal may be unstable against one.", "The hull is built from a list of measured and predicted phases of these elements, in the same method. Most of those were relaxed by a learned potential and then loosely by DFT, which in a few left the potential's cell as it was.", "The energies of the metals with a U, and of O₂, F₂ and Cl₂, each have a shift that is fitted to measured formation enthalpies.", "A label such as Cl1 counts that element's sites, in the structure's order.", "The formation energy is relative to bcc Na, Mn's fitted energy, fcc In and Cl₂'s fitted energy.", "Our list of phases has no other structure of this formula, so none was compared.", "Its gap is called direct or indirect in the zone of the magnetic cell, which is twice as large as the crystal's primitive cell and folds its bands.", "In our tests on five chlorides and bromides, the gap in r²SCAN with a U was up to 1.5 eV too narrow.", "r²SCAN+U+rVV10 can choose the wrong magnetic order, or give one to a crystal that really has none."], "structure": {"cell": {"a": 6.75, "b": 6.928, "c": 8.423, "beta": 107.62}, "sites": [["Na", "2e", 0.2145, 0.25, 0.0572], ["Mn", "2e", 0.7622, 0.25, 0.1769], ["In", "2e", 0.2407, 0.25, 0.5594], ["Cl", "2e", 0.5282, 0.25, 0.9056], ["Cl", "2e", 0.5661, 0.25, 0.3644], ["Cl", "4f", -0.0046, 0.494, 0.7816]], "relaxed_in": "r²SCAN+U+rVV10 (U = 1.7 eV on Mn)", "before_relaxation": {"source": "a calculated one from the Alexandria database", "space_group": "P2_1/m", "cell": {"a": 6.989, "b": 7.262, "c": 8.481, "beta": 106.48}, "sites": [["Na", "2e", 0.2093, 0.25, 0.0554], ["Mn", "2e", 0.7496, 0.25, 0.1739], ["In", "2e", 0.246, 0.25, 0.5704], ["Cl", "2e", 0.5309, 0.25, 0.9078], ["Cl", "2e", 0.5455, 0.25, 0.3493], ["Cl", "4f", 0.0216, 0.5023, 0.7832]]}}, "values": {"formation_energy_eV_per_atom": -1.492, "energy_above_hull_meV_per_atom": 86, "band_gap_eV": 3.6, "gap_is_direct": false, "least_direct_gap_eV": 3.86, "density_g_per_cm3": 2.96, "volume_Å3_per_atom": 26.81, "magnetic_order": "antiferromagnetic", "kind_of_order_is_decided_in_this_method": true, "net_moment_μB_per_formula_unit": 0.0, "dimensions_of_bonding": 3, "is_polar": false, "nearest_neighbours_Å": {"Mn–Cl": 2.35, "Na–Cl": 2.78, "In–Cl": 2.97}, "neighbours": {"Na": "6 Cl at 2.78 to 2.93 Å [NaCl₆ trigonal prism]", "Mn": "4 Cl (2 at 2.35 and 2 at 2.37 Å) [MnCl₄ tetrahedron, angles 97 to 114°]", "In": "6 Cl at 2.97 to 3.34 Å [2 more Cl at 3.69 Å]", "Cl1": "1 Mn at 2.35 Å, 1 Na at 2.78 Å and 1 In at 2.97 Å", "Cl2": "1 Mn at 2.35 Å, 1 Na at 2.93 Å and 1 In at 3.12 Å", "Cl3": "1 Mn at 2.37 Å, 2 Na at 2.86 and 2.89 Å and 2 In at 3.31 and 3.34 Å"}, "shortest_distances_of_other_pairs_Å": {"Na–Mn": 3.49, "Mn–In": 3.81}, "lowest_mixture_of_other_formulas": [{"formula": "MnInCl3", "space_group": "Pnma", "share_of_atoms": 0.714, "formation_energy_eV_per_atom": -1.373, "structure_is_by_analogy": true}, {"formula": "NaCl", "space_group": "Fm-3m", "share_of_atoms": 0.286, "formation_energy_eV_per_atom": -2.091, "structure_is_from": "the Materials Project"}], "energy_above_that_mixture_meV_per_atom": 86}, "notes_on_the_results": {"notes": ["Through its 6 Cl, Na shares faces with 2 In, edges with 2 Na and 2 Mn, and corners with 2 Mn and 4 In. Through its 4 Cl, Mn shares edges with 2 Na and 1 In, and corners with 2 Na and 4 In. Through its 6 Cl, In shares faces with 2 Na, edges with 1 Mn and 2 In, and corners with 4 Na and 4 Mn.", "Occupations of the d shells' natural orbitals, out of 1 for each spin, with U = 1.7 eV on Mn: Mn, majority 1.00 × 2, 0.99 × 3 and minority 0.09, 0.08, 0.07, 0.04, 0.03."]}, "run_times": {"relaxation_and_ground_state": ["The learned potential PET-OMat, first guess at the structure, which DFT may not use (14 atoms): 8 s on 4 vCPUs (AMD EPYC).", "r²SCAN+U+rVV10 single point, 6 runs (14 atoms, spin-polarised): from 14 s to 22 s (both of those: 24 k-points, light settings) on 4 vCPUs (Intel Xeon), summing to 1.7 min.", "r²SCAN+U+rVV10 single point, 8 runs (28 atoms, 12 k-points, spin-polarised, light settings): 5 to 15 s each on 16 vCPUs, summing to 70 s.", "r²SCAN+U+rVV10 relaxation, 4 runs (spin-polarised): from 10 s to 41 s (both of those: 14 atoms, 120 k-points, 2 steps) on 16 vCPUs, summing to 1.7 min.", "r²SCAN+U+rVV10 single point with band energies, 3 runs (28 atoms, 60 k-points, spin-polarised): from 18 s (bands at 15 k-points) to 99 s (bands at 61 k-points) on 16 vCPUs, summing to 2.3 min.", "Together these used 90 vCPU-minutes."]}}